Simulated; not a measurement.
{"formula": "CaZrRuO6", "space_group": "P-31c", "property": "surface energy and work function", "of": {"face": "(1 0 -1 2)", "termination": "O, with O at 0.08 Å and O at 0.21 Å beneath it as cut"}, "method": {"name": "r²SCAN on a slab", "program": "dft", "known_error": "In our r²SCAN tests on four faces of Fe and Ni, work functions were 0.25 to 1.0 eV too low, and Fe's mean surface energy matched measurement; other magnets' are untested."}, "notes": ["The slab was started in the crystal's magnetic order, and no other was tried at the face.", "The surface stress is rough: in our test on one face of a metal, it went from 0.8 to 1.9 N/m with the mesh and the thickness.", "The moments are sizes, for each element's outermost atoms, however deep those lie. Each is within a sphere whose radius is about 0.4 of its atom's shortest bond, so a change in that bond at the face changes the value by that alone.", "The cut breaks 5.6 Ca–O (2.37 Å), 2.8 Ru–O (1.92 Å) and 2.8 Zr–O (2.09 Å) bonds per nm², for the two new faces together.", "The slab is bare and stoichiometric. A learned potential (PET-OMat) chose its cut and starting positions, from which r²SCAN relaxed it, with its middle held. A reconstruction may have been missed, and no other thickness was tried.", "The remaining notes are on the crystal's structure and ground state.", "Without a U, r²SCAN can turn an insulating oxide or halide with moments into a metal.", "r²SCAN can give a metal moments that are too large, or that the real one lacks, and can choose the wrong order."], "caution": "Some of these results are doubtful; see the notes after them.", "values": {"surface_energy_J_per_m2": 0.68, "work_function_eV": 6.06, "tensile_surface_stress_averaged_over_directions_N_per_m": 0.0, "outer_atoms_move_out_from_slab_middle_A": {"O": -0.23}, "moment_within_spheres_of_topmost_atoms_μB": {"Ru": 0.16}, "their_moment_within_spheres_in_the_crystal_μB": {"Ru": 1.13}}, "structure": {"cell": {"a": 5.305, "c": 9.761}, "sites": [["Ca", "2b", 0, 0, 0], ["Zr", "2c", "1/3", "2/3", 0.25], ["Ru", "2d", "2/3", "1/3", 0.25], ["O", "12i", 0.0246, 0.3764, 0.6404]], "relaxed_in": "r²SCAN", "starting_structure": "a calculated one from the Alexandria database", "slab": {"atoms": 72, "thickness_A": 13.4, "surface_cell": {"a": 5.31, "b": 13.41, "gamma": 90.0}}}, "ground_state": {"method": "r²SCAN", "program": "dft", "energy_above_hull_meV_per_atom": 120, "magnetic_order": "ferromagnetic"}, "notes_on_the_results": {"notes": ["Relaxing moves O atoms by up to 1.6 Å, so the values are of a face that has rearranged, and may no longer end as it was cut.", "The remaining notes are on the crystal's structure and ground state.", "The Ru ions lie on a symmetry axis and, by a rough count from the net moment, may have their d level partly filled. Uniform strains that split it led to no clearly lower state, but no run started from a Jahn–Teller distortion that alternates from ion to ion. So r²SCAN could have missed a gap that needs such a distortion, or an order of the orbitals or charges.", "The ground state leaves out spin–orbit coupling, which is strong on Ru, and can change or remove the moments, and with them the order and any gap."]}, "run_times": {"this_property": ["The learned potential PET-OMat, first guess at the structure, which DFT may not use (18 atoms): 7 s on 4 vCPUs (Intel Xeon).", "The learned potential PET-OMat, screening and relaxations of candidate slabs, 4 runs: from 1.8 min (at most 96 atoms, 1 face) to 7.8 min (at most 96 atoms, 11 faces) on 16 vCPUs (AMD EPYC), summing to 17 min.", "r²SCAN relaxation in a fixed cell, 4 runs (spin-polarised, cell with vacuum): from 67 s (36 atoms, 49 k-points, 5 steps) to 7.5 min (72 atoms, 21 k-points, 7 steps) on 16 vCPUs (Intel Xeon), summing to 16 min.", "r²SCAN single point, 8 runs (spin-polarised): from 16 s (18 atoms, 847 k-points) to 12 min (72 atoms, 55 k-points, cell with vacuum) on 16 vCPUs, summing to 35 min.", "Together these used 18 vCPU-hours.", "These runs were for 4 cuts of its faces together."]}}